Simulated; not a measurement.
{"formula": "Ti2NiPd", "space_group": "Pm", "property": "magnetic moments under pressure", "method": {"name": "r²SCAN, from cells of slightly less and more volume with the shape and atoms relaxed, at 0 K", "program": "dft", "known_error": "In our tests of r²SCAN on three strongly magnetic metals, the net moment's fall with pressure was within 12% of the measured one in two of them, but three times too small in YFe₂, and in 29 crystals whose d ln m/d ln V was 1 or more, another meta-GGA found no magnetic order in half, and typically differed by a factor of two in the rest."}, "caution": "The crystal's structure or ground state is in some doubt; see the notes after the results.", "structure": {"cell": {"a": 2.773, "b": 4.378, "c": 4.798, "beta": 96.01}, "sites": [["Ti", "1a", 0, 0, 0], ["Ti", "1b", 0.1598, 0.5, 0.6018], ["Ni", "1a", 0.6036, 0, 0.4871], ["Pd", "1b", 0.5588, 0.5, 0.1324]], "relaxed_in": "r²SCAN", "starting_structure": "a calculated one from the Open Quantum Materials Database"}, "values": {"log_moment_slope_with_log_volume": 0.26, "hydrostatic_bulk_modulus_GPa": 161}, "ground_state": {"method": "r²SCAN", "program": "dft", "energy_above_hull_meV_per_atom": 62, "magnetic_order": "antiferromagnetic", "kind_of_order_is_decided_in_this_method": false}, "notes_on_the_results": {"notes": ["With 2% less and more volume (steps of 0.02 in ln V), and the shape and atoms relaxed, in the same magnetic order, the pressure changes by +3.36 and −3.06 GPa, which is a bulk modulus of 161 GPa. Each 1% of volume changes a by 0.41%, b by 0.23% and c by 0.39%, and the angles too.", "The integral of the spin density's size, which is 0.23 μB per atom, changes by −0.59% when squeezed and by +0.44% when stretched, so d ln m/d ln V is 0.26.", "The remaining notes are on the crystal's structure and ground state.", "The magnetic order is undecided, since the lowest states are too close to rank with confidence. DFT often gives a metal weak moments that the real one lacks, so this one's may not be real."]}, "run_times": {"this_property": ["r²SCAN relaxation in a fixed cell, 9 runs (8 atoms, 768 k-points, spin-polarised): from 26 s (1 step) to 2.1 min (4 steps) on 16 vCPUs, summing to 13 min."]}}